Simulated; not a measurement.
{"formula": "ScTaRu2", "space_group": "Pmma", "property": "Bader charges", "method": {"name": "r²SCAN, with Bader's analysis of the density", "program": "our DFT code", "known_error": "In our tests on over 100 crystals, our DFT code's and VASP's mean charges of an element differed by 0.01 e in the median, and by about 0.3 e at most, in perchlorates, where our DFT code's match a calculation with all the electrons."}, "notes": ["Sites are numbered by element in the order of the structure's list, and are given only where an element's atoms differ by 0.05 e or more.", "A Bader charge is not an oxidation state: in a salt it's usually smaller, and in an alloy it also counts how the atoms share the space.", "Our own script averages the atoms' charges, and gives any maximum of the density on a bond between two like atoms of a non-metal or metalloid to those atoms.", "Electrons between the atoms, as in an electride, count as an atom's unless the density has a maximum there.", "The values leave out spin–orbit coupling."], "values": {"mean_charges_e": {"Sc": 1.53, "Ta": 1.27, "Ru": -1.4}, "charges_of_unlike_sites_e": {"Ru1": -1.26, "Ru2": -1.54}, "mean_basin_volumes_Å3": {"Sc": 9.8, "Ta": 13.4, "Ru": 20.4}}, "structure": {"cell": {"a": 4.513, "b": 3.165, "c": 8.968}, "sites": [["Sc", "2e", 0.25, 0, 0.1223], ["Ta", "2e", 0.25, 0, 0.6286], ["Ru", "2f", 0.25, 0.5, 0.384], ["Ru", "2f", 0.25, 0.5, 0.8629]], "relaxed_in": "r²SCAN", "starting_structure": "a calculated one from the Alexandria database"}, "ground_state": {"method": "r²SCAN", "program": "our DFT code", "energy_above_hull_meV_per_atom": 23, "magnetic_order": "none"}, "notes_on_the_results": {"notes": ["The remaining notes are on the crystal's structure and ground state.", "The crystal lies 23 meV per atom above another structure of this formula, one from the Materials Project in space group Fm-3m."]}, "run_times": {"this_property": ["Our DFT code, r²SCAN single point with Bader charges (8 atoms, 704 k-points): 40 s on 4 vCPUs (Intel Xeon)."]}}